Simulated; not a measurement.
{"formula": "Y2Ag2Ge3", "space_group": "Cmcm", "property": "optical response and colour of a metal", "method": {"name": "r²SCAN", "program": "dft", "known_error": "In our tests on 21 metals, its reflectance near 633 nm missed the measured one by 4 percentage points in the median, but by 19 to 28 in copper, TiN and AuAl₂, and in an earlier test by 38 in VN."}, "notes": ["The spectrum is that of independent particles, without local fields or spin–orbit coupling. The free electrons' damping isn't calculated, but taken as 0.1 eV. The transitions between bands are smeared by 0.1 eV, and their lifetimes, which would smooth peaks and dips, are left out.", "A reflectance is a flat surface's at normal incidence, and the colour is that of its mirror reflection in daylight. They and ε are means over polarisations. The film is free-standing and has that mean ε, and the sunlight is AM1.5G. The sphere is far smaller than the wavelength, and a value for a range is a mean over photon energy. The dip is the lowest clear local minimum from 390 to 750 nm, and its place is only rough.", "r²SCAN puts the filled d bands of Ag too high, so any transitions from them begin too low, in a true metal by some tenths of an eV.", "The lowest plasmon is taken as the first energy at which ε₁ rises through zero with an ε₂ under 2, or under 5 if that zero is sharp. The strongest peak of energy loss can lie far higher. Over 8 eV ε₁ often grazes zero, so the plasmon can be many eV wide, and another zero could have counted. Its energy hasn't been tested against measurement."], "structure": {"cell": {"a": 4.341, "b": 18.527, "c": 7.072}, "sites": [["Y", "4c", 0, 0.0519, 0.25], ["Y", "4c", 0, 0.8478, 0.25], ["Ag", "8f", 0, 0.3089, 0.5522], ["Ge", "4c", 0, 0.2214, 0.25], ["Ge", "8f", 0, 0.4397, 0.0696]], "relaxed_in": "r²SCAN", "starting_structure": "a guess, made by putting other elements into a known structure and scaling its cell"}, "values": {"unscreened_plasma_energy_of_free_electrons_eV": 2.93, "least_unscreened_plasma_energy_over_polarisations_eV": 1.93, "polarisation_of_plasmon_and_onset": "along a", "lowest_plasmon_eV": 14.52, "interband_onset_eV": null, "reflectance_percent": {"450 nm": 51, "550 nm": 49, "633 nm": 52, "650 nm": 51}, "permittivity_at_633_nm": {"ε1": 7.4, "ε2": 23}, "dip_in_reflectance": {"wavelength_nm": 530, "reflectance_percent": 48}, "interband_ε2": {"0.5 eV": 34, "0.75 eV": 31, "1 eV": 22, "1.25 eV": 19, "1.5 eV": 20, "2 eV": 22, "3 eV": 17, "5 eV": 8.0}, "colour_CIELAB": {"L*": 76, "a*": 3, "b*": -1, "C*": 3}, "sunlight_absorbed_by_an_opaque_piece_percent": 48, "daylight_through_a_10_nm_film_percent": 22, "width_of_hyperbolic_range_eV": 0.0, "absorption_of_a_small_sphere_in_water_um2_per_um3": {"400 to 700 nm": 12, "700 to 1350 nm": 5.3}, "mean_interband_ε2_from_800_to_2500_nm": 24}, "ground_state": {"method": "r²SCAN", "program": "dft", "energy_above_hull_meV_per_atom": 42, "magnetic_order": "none"}, "notes_on_the_results": {"notes": ["The free electrons' plasma energy is 2.93 eV (3.5 along a, 1.9 along b and 3.1 along c). The plasmon is given for light polarised along a, where the crystal conducts best. That polarisation's ε₁ first rises through zero at 1.20 eV, but with an ε₂ of 17 that is too damped to count as a plasmon. The lowest zero that is sharp, or has little loss, is the plasmon at 14.52 eV.", "For light polarised along a, the ε₂ of the transitions between bands is already over 1 at 0.3 eV, the lowest energy that is looked at, so no onset is given. A clear window, in which it stays under 1 just above the plasmon, is looked for only where the plasmon lies under 5 eV.", "At 633 nm, depending on the polarisation, it reflects 48% along a, 54% along b and 53% along c, a contrast of 7 points by the unrounded values.", "The absorption of a small sphere of it in water has no strong, clear peak between 0.5 and 5 eV, but rises to 68 μm² per μm³ by 5 eV. The sphere's plasmon needs ε₁ near −3.5 and a small ε₂.", "From 2.55 eV to 3.66 eV, ε₁ is negative for one polarisation and positive for another, and that is the widest of several such stretches. But to count as hyperbolic it has to be larger in size than ε₂ in both, and no such range is 0.05 eV wide. Within that stretch it comes nearest at 3.08 eV, where ε is 4.2 + 13i along a, −2.2 + 21i along b and −5.2 + 16i along c."]}, "run_times": {"this_property": ["r²SCAN single point with independent-particle optics (14 atoms, 240 k-points, 120-point k-mesh for the optics, 205 bands, k·p interpolation between the k-points): 2.6 min on 4 vCPUs (Intel Xeon)."]}}